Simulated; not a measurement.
{"formula": "Tb7RhI12", "space_group": "R-3", "property": "point defect", "of": {"defect": "Tb vacancy", "site": ["Tb", "3a", 0, 0, 0]}, "method": {"name": "HSE06 supercell at one k-point, with the atoms held where r²SCAN+rVV10 left them after a search in PBEsol, and corrected for its size", "program": "VASP 6.6.1, with our DFT code for the band gap and the permittivities, and pydefect 0.10.1 for the correction"}, "notes": ["Charges from +3 to −1 were calculated, in a supercell of 60 atoms whose images lie 10.7 Å apart. There, at one mean-value k-point, away from Γ, VASP relaxed 15 defect structures with PBEsol, and then, with r²SCAN+rVV10, the best at each charge that the defect held. A relaxation stops, often at its first step in the second functional, once it is predicted to gain under 4 meV more in the first or 8 meV in the second, and that gain is counted. One that runs out of steps may have up to 50 meV left. The size correction (after Kumagai and Oba) uses a static permittivity of 10.1 to 18.6 by axis, from our DFT code's perturbation theory with r²SCAN. That functional gives this crystal a direct gap of only 0.19 eV, so the permittivity is a rough one, from a coarse k-mesh that avoids the points of high symmetry. Of two sites it is on the one that is lowest at a charge of +1, by 1.19 eV in PBEsol. Its other charges were started only there, and on another site its levels may differ.", "The remaining notes are on the crystal's structure and ground state.", "Tb is calculated as trivalent, with its 4f electrons held in the core, so their moment and levels are left out. Its PAW file is pslibrary's, regenerated with an added f projector that was set by agreement with VASP.", "The ground state's values with spin–orbit coupling are our DFT code's without it, plus the changes that VASP finds in r²SCAN, since our DFT code can't add it with our PAW files that hold 4f electrons in the core."], "caution": "Some of these results are doubtful; see the notes after them.", "structure": {"cell": {"a": 15.436, "c": 10.733}, "sites": [["Tb", "3a", 0, 0, 0], ["Tb", "18f", 0.0442, 0.16, 0.3591], ["Rh", "3b", 0, 0, 0.5], ["I", "18f", 0.016, 0.5876, 0.16], ["I", "18f", 0.0507, 0.1817, 0.8401]], "relaxed_in": "r²SCAN+rVV10", "starting_structure": "a calculated one from the Materials Project"}, "values": {"host_band_gap_eV": 0.45, "stable_charges": [0, -1], "further_charges_may_be_stable": true, "transition_levels": [{"charges": "0/-1", "above_valence_band_eV": null, "below_conduction_band_eV": null}]}, "ground_state": {"method": "r²SCAN+rVV10", "program": "our DFT code", "energy_above_hull_meV_per_atom": 0, "magnetic_order_without_4f_moments": "none"}, "notes_on_the_results": {"notes": ["VASP then ran HSE06 on two of the defect's structures and on the perfect cell, with the atoms held. Those are the states that were stable in r²SCAN or might become so, and the hybrid hasn't tested any other charge. The valence-band top is the perfect cell's highest level, moved by r²SCAN's step from its k-point to the true top, and the gap of 0.4 eV is HSE06's by our DFT code. These values leave out spin–orbit coupling, which hardly changes the ground state's gap. The 4f electrons of Tb are held in the core, so any band edge, level or trapping that they would bring is left out.", "As the Fermi level rises through the gap, the defect's charge seems to go from 0 to −1. (0/−1) isn't settled: at a charge of 0, not every starting structure settled in the search for a distortion that traps its hole. It isn't known whether the defect can turn positive.", "Counting from the valence-band top, the study from r²SCAN+rVV10's energies, in the same gap, has (0/−1) not settled.", "At a charge of −1, its 6 nearest I (at first 3.04 Å away) move about 0.05 Å outwards.", "In HSE06 some of the charge is in a band at a charge of 0, so that state is left out.", "These further numbers aren't settled. A state at a charge of 0 isn't counted, since some of the charge is in a band. If it is counted, then by HSE06's own states, at 0 and −1, (0/−1) lies 0.06 eV above the valence-band top. The energy of so spread a hole depends on the cell. At its one k-point, the perfect crystal's highest filled level lies 0.05 eV below the valence-band top, and the hole gains up to 0.06 eV by exchange with itself.", "The study in r²SCAN has these doubts, which the hybrid hasn't tested. A separate search, for the crystal's doping limits, found this defect lower, with a formation energy at the valence-band top of 0.68 eV at a charge of −2, though perhaps on another site. So a stable charge or a level may be missing or wrong here.", "The remaining notes are on the crystal's structure and ground state.", "The ground state's band edges weren't searched for again with spin–orbit coupling, so its gap with that may be too wide.", "In r²SCAN+rVV10, a gap as narrow as this crystal's is often half the real one, or less."], "on_the_method": {"known_error": "This sort of defect wasn't checked systematically, but donors' levels deeper than 0.1 eV were 0.3 eV from measured ones on average, and anion vacancies' 0.5 eV."}}, "run_times": {"this_property": ["Our DFT code, r²SCAN single point (20 atoms, 3×3×3 k-mesh): 43 s on 4 vCPUs (Intel Xeon).", "Our DFT code, r²SCAN single point (20 atoms, 4×4×4 k-mesh): 16 s on 16 vCPUs (Intel Xeon).", "Our DFT code, r²SCAN single point with band energies, 3 runs (20 atoms, 28 k-points): from 14 s (bands at 15 k-points) to 22 s (bands at 46 k-points) on 16 vCPUs (AMD EPYC), summing to 55 s.", "Our DFT code, r²SCAN single point with band energies (20 atoms, 3×3×3 k-mesh, bands at 4 k-points): 22 s on 4 vCPUs (Intel Xeon).", "Our DFT code, HSE06 single point with band energies, 2 runs (20 atoms, 3×3×3 k-mesh): 8.9 min (bands at 4 k-points) and 14 min (bands at 9 k-points) on 32 vCPUs (Intel Xeon).", "Our DFT code, HSE06 single point (20 atoms, 3×3×3 k-mesh): 2.7 min on 32 vCPUs (Intel Xeon).", "Our DFT code, r²SCAN DFPT permittivity and Born charges with their ground state (20 atoms, 3×3×3 k-mesh): 8.7 min on 16 vCPUs (AMD EPYC).", "Our DFT code, r²SCAN DFPT Γ-point phonons with their ground state (20 atoms, 3×3×3 k-mesh): 59 min on 16 vCPUs (Intel Xeon).", "pydefect, finite-size charge corrections, 16 runs: 2 to 3 s each on 4 vCPUs, summing to 36 s.", "Its runs, timed or not, include those on the perfect crystal, and the semilocal search for the defect's structures."]}}